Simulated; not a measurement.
{"formula": "Sc4RhPt2", "space_group": "R-3m", "property": "optical response and colour of a metal", "method": {"name": "r²SCAN", "program": "dft", "known_error": "In our tests on 21 metals, its reflectance near 633 nm missed the measured one by 4 percentage points in the median, but by 19 to 28 in copper, TiN and AuAl₂, and in an earlier test by 38 in VN."}, "notes": ["The spectrum is that of independent particles, without local fields or spin–orbit coupling. The free electrons' damping isn't calculated, but taken as 0.1 eV. The transitions between bands are smeared by 0.1 eV, and their lifetimes, which would smooth peaks and dips, are left out.", "A reflectance is a flat surface's at normal incidence, and the colour is that of its mirror reflection in daylight. They and ε are means over polarisations. The film is free-standing and has that mean ε, and the sunlight is AM1.5G. The sphere is far smaller than the wavelength, and a value for a range is a mean over photon energy. The dip is the lowest clear local minimum from 390 to 750 nm, and its place is only rough.", "The lowest plasmon is taken as the first energy at which ε₁ rises through zero with an ε₂ under 2, or under 5 if that zero is sharp. The strongest peak of energy loss can lie far higher. Over 8 eV ε₁ often grazes zero, so the plasmon can be many eV wide, and another zero could have counted. Its energy hasn't been tested against measurement."], "values": {"unscreened_plasma_energy_of_free_electrons_eV": 3.73, "least_unscreened_plasma_energy_over_polarisations_eV": 3.58, "polarisation_of_plasmon_and_onset": "none, as they are those of the mean ε", "lowest_plasmon_eV": 11.93, "interband_onset_eV": null, "reflectance_percent": {"450 nm": 34, "550 nm": 48, "633 nm": 53, "650 nm": 55}, "permittivity_at_633_nm": {"ε1": -3.3, "ε2": 14}, "dip_in_reflectance": {"wavelength_nm": 420, "reflectance_percent": 30}, "interband_ε2": {"0.5 eV": 19, "0.75 eV": 29, "1 eV": 32, "1.25 eV": 35, "1.5 eV": 25, "2 eV": 13, "3 eV": 7.2, "5 eV": 11}, "plasmonic_quality_−ε1/ε2_at_633_nm": 0.23, "colour_CIELAB": {"L*": 75, "a*": -3, "b*": 15, "C*": 15}, "sunlight_absorbed_by_an_opaque_piece_percent": 47, "daylight_through_a_10_nm_film_percent": 34, "width_of_hyperbolic_range_eV": 0.0, "absorption_of_a_small_sphere_in_water_um2_per_um3": {"400 to 700 nm": 22, "700 to 1350 nm": 5.2}, "mean_interband_ε2_from_800_to_2500_nm": 30}, "structure": {"cell": {"a": 4.563, "c": 22.341}, "sites": [["Sc", "6c", 0, 0, 0.1261], ["Sc", "6c", 0, 0, 0.3766], ["Rh", "3a", 0, 0, 0], ["Pt", "6c", 0, 0, 0.2508]], "relaxed_in": "r²SCAN", "starting_structure": "a calculated one from the Alexandria database"}, "ground_state": {"method": "r²SCAN", "program": "dft", "energy_above_hull_meV_per_atom": 0, "magnetic_order": "none"}, "notes_on_the_results": {"notes": ["The free electrons' plasma energy is 3.73 eV (3.8 across c and 3.6 along c). The mean ε₁ first rises through zero at 0.61 eV, but with an ε₂ of 29 that is too damped to count as a plasmon. The lowest zero that is sharp, or has little loss, is the plasmon at 11.93 eV.", "Up to 8 eV, the mean ε₂ of the transitions between bands has local peaks of 35 at 1.2 eV and 13 at 4.2 eV. It is already over 1 at 0.3 eV, the lowest energy that is looked at, so no onset is given. A clear window, in which it stays under 1 just above the plasmon, is looked for only where the plasmon lies under 5 eV.", "At 633 nm, depending on the polarisation, it reflects 55% across c and 50% along c, a contrast of 5 points.", "Between 0.5 and 5 eV, a small sphere of it in water absorbs with its most prominent peak at 2.72 eV, where its cross-section for each volume is 30 μm² per μm³ and ε is 0.99 + 6.7i for the polarisation that absorbs most. By 5 eV that cross-section has risen further, to 46. The sphere's plasmon needs ε₁ near −3.5 and a small ε₂.", "From 4.63 eV to 4.88 eV, ε₁ is negative for one polarisation and positive for another, and that is the widest of several such stretches. But to count as hyperbolic it has to be larger in size than ε₂ in both, and no such range is 0.05 eV wide. Within that stretch it comes nearest at 4.77 eV, where ε is 0.78 + 11i across c and −0.89 + 12i along c."]}, "run_times": {"this_property": ["r²SCAN single point with independent-particle optics (7 atoms, 500 k-points, 124 bands, k·p interpolation between the k-points): 75 s on 4 vCPUs (AMD EPYC)."]}}